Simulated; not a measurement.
{"formula": "LiPbCrO4", "space_group": "Imma", "property": "effective masses", "method": {"name": "r²SCAN+U without spin–orbit coupling or phonons, as the bare bands' conductivity masses, averaged over each edge's carriers at 300 K", "program": "The DFT code and BoltzTraP2 26.3.1"}, "notes": ["A carrier's mass is the harmonic mean over directions.", "The distance to the next band is the least at one k-point, among the states within 0.1 eV of the edge.", "The moments are held in their order, which a real crystal may have lost at 300 K. Another order, even of nearly the same energy, can halve or double a heavy mass.", "Values are capped at 50 mₑ. A heavier mass is only rough, and the interpolation's noise can make it far too light.", "These masses can depend strongly on the U, and with the same U two codes differed by a quarter in one of our tests. Real carriers in such a crystal may hop as small polarons, which are left out.", "The remaining notes are on the crystal's structure and ground state.", "In our tests on oxides, the gap in r²SCAN with a U missed measured ones by 0.5 eV on average, and was about as often too wide as too narrow.", "r²SCAN+U can choose the wrong magnetic order, or give one to a crystal that really has none."], "caution": "Some of these results are doubtful; see the notes after them.", "values": {"electron_mass_mₑ": 0.64, "electron_masses_by_direction_mₑ": {"along b": 0.59, "along a": 0.65, "along c": 0.7}, "electron_density_of_states_mass_mₑ": 0.64, "effective_density_of_conduction_states_at_300_K_per_cm3": 1.3e+19, "distance_to_the_next_conduction_band_of_its_spin_eV": 1.15, "hole_mass_mₑ": 4.0, "hole_masses_by_direction_mₑ": {"along a": 1.7, "along b": 6.5, "along c": "over 50"}, "hole_density_of_states_mass_mₑ": 9.3, "effective_density_of_valence_states_at_300_K_per_cm3": 7.1e+20, "distance_to_the_next_valence_band_of_its_spin_eV": 0.0}, "structure": {"cell": {"a": 5.988, "b": 6.54, "c": 8.726}, "sites": [["Li", "4e", 0, 0.25, 0.6178], ["Pb", "4a", 0, 0, 0], ["Cr", "4c", 0.25, 0.25, 0.25], ["O", "8h", 0, 0.0436, 0.2461], ["O", "8i", 0.2448, 0.25, 0.02]], "relaxed_in": "r²SCAN+U (U = 1 eV on Cr)", "starting_structure": "a calculated one from the Alexandria database"}, "ground_state": {"method": "r²SCAN+U", "program": "dft", "energy_above_hull_meV_per_atom": 104, "magnetic_order": "antiferromagnetic"}, "notes_on_the_results": {"notes": ["Holes: 1.69 mₑ along a, 6.51 along b and over 1800 along c, with a harmonic mean of 4.03. Their density-of-states mass, with all bands and valleys, is 9.26 mₑ. Two bands of one spin meet at the edge, to within 5 meV.", "The gap of these bands, 1.30 eV, is well under HSE06's, 2.33, but HSE06 can overstate the gaps of such compounds, so either may be the nearer.", "The magnetic cell is twice as large as the crystal's primitive cell. That folds the bands, so the next band can be the same one, brought from another wavevector."], "on_the_method": {"known_error": "We have no test on magnets or on bands as narrow as its holes', whose masses depend strongly on the functional and the U, and whose real carriers often hop as small polarons."}}, "run_times": {"this_property": ["r²SCAN+U single point with band energies, 6 runs (28 atoms, 120 k-points, spin-polarised): from 21 s (bands at 1 k-point) to 1.9 min (bands at 320 k-points) on 16 vCPUs (Intel Xeon), summing to 6.8 min.", "BoltzTraP2, band interpolation and Boltzmann transport (28 atoms, 14 bands, 478 irreducible k-points): 5 s on 4 vCPUs (AMD EPYC).", "Together these used 1.8 vCPU-hours."]}}